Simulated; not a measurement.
{"formula": "C8H4Cl2CuN2S4", "space_group": "C2/m", "property": "magnetic ground state among collinear orders", "method": {"name": "r²SCAN+rVV10", "program": "dft", "known_error": "On metals with no moment on V to Ni or in an f shell in our tests, it told rightly whether a magnet has a net moment or is an antiferromagnet in 4 of 7, gave moments to 7 of 18 that have no magnetic order, and made weak magnets' moments several times too large. Its competing phases and elements may have used one too. Put on one zero, their energies agreed within 0.13 meV per atom in nine of ten, but about one magnetic run in fifty ended in another state."}, "notes": ["The moments are spins alone, and a site's is that within a sphere whose radius is about 0.4 of its atom's shortest bond.", "A label such as Cl1 counts that element's sites, in the structure's order.", "Without a U, r²SCAN+rVV10 can turn an insulating salt or complex with moments into a metal.", "r²SCAN+rVV10 can give a metal moments that are too large, or that the real one lacks, and can choose the wrong order."], "caution": "Some of these results are doubtful; see the notes after them.", "structure": {"cell": {"a": 13.236, "b": 6.855, "c": 13.215, "beta": 102.32}, "sites": [["Cu", "4i", 0.0533, 0, 0.3893], ["C", "4i", 0.3744, 0, 0.0191], ["C", "4i", 0.3998, 0, 0.1245], ["C", "8j", 0.0046, 0.3965, 0.6952], ["C", "8j", 0.1125, 0.3999, 0.4593], ["C", "8j", 0.1742, 0.4026, 0.1731], ["N", "8j", 0.0512, 0.2964, 0.3831], ["H", "8j", 0.1604, 0.319, 0.5217], ["H", "8j", 0.1948, 0.3101, 0.2408], ["S", "8j", 0.0815, 0.285, 0.8021], ["S", "8j", 0.143, 0.2859, 0.0544], ["Cl", "4i", 0.1181, 0, 0.5974], ["Cl", "4i", 0.2, 0, 0.3276]], "relaxed_in": "r²SCAN+rVV10", "starting_structure": "a measured one from the Crystallography Open Database"}, "values": {"magnetic_order": "ferromagnetic", "kind_of_order_is_decided_in_this_method": false, "net_moment_μB_per_formula_unit": 0.99, "magnetisation_T": 0.04, "site_moments_μB": {"Cu": 0.55, "N": 0.05, "Cl1": 0.07, "Cl2": 0.08}, "spin_polarisation_at_fermi_level_percent": -63, "list_of_orders": [{"order": "spins opposed in none of the Cu–Cu pairs at 3.51 Å, half at 6.40 Å and all at 10.08 Å", "energy_meV_per_magnetic_atom": -0.4}, {"order": "spins opposed in none of the Cu–Cu pairs at 3.51 Å, half at 6.40 Å and none at 10.08 Å", "energy_meV_per_magnetic_atom": -0.4}, {"order": "parallel spins", "energy_meV_per_magnetic_atom": 0}, {"order": "spins opposed in none of the Cu–Cu pairs at 3.51 Å, none at 6.40 Å and all at 10.08 Å", "energy_meV_per_magnetic_atom": 0.2}, {"order": "spins opposed in all of the Cu–Cu pairs at 3.51 Å, all at 6.40 Å and none at 10.08 Å", "energy_meV_per_magnetic_atom": 0.3}]}, "ground_state": {"method": "r²SCAN+rVV10", "program": "dft", "energy_above_hull_meV_per_atom": 301}, "notes_on_the_results": {"notes": ["By their coarse meshes of k-points, the list's energies can be several meV off.", "The polarisation is averaged over about 0.1 eV, and is negative since it favours the minority spin.", "The magnetic order is undecided, since the lowest states are too close to rank with confidence. One of them has opposed spins and no net moment, and the values are for another.", "No state is clearly lower than this one, of those found from 13 collinear starts. The list's distances and energies, per Cu, are from rougher runs with fewer k-points, on the structure relaxed from parallel spins. With the full k-points, and relaxed only where that promised a gain, the best other state lies 0.4 meV per Cu lower. That is so slight that parallel spins are shown by convention. The list leaves out further states, from +0.6 up.", "The ground state's Fermi level lies about 0.5 eV above a gap of about 0.6 eV, with 4 electrons between them for every 42 atoms, and about 0.2 eV below a gap of about 0.6 eV, with 2 holes between them for every 42 atoms. The majority spin has a gap of 0.90 eV, with the Fermi level within 0.05 eV of its lower edge."]}}